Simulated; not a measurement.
{"formula": "TlPb2YBr8", "space_group": "P2/m", "property": "effective masses", "method": {"name": "r²SCAN+rVV10 without spin–orbit coupling or phonons, as the bare bands' conductivity masses, averaged over each edge's carriers at 300 K", "program": "The DFT code and BoltzTraP2 26.3.1", "known_error": "Without spin–orbit coupling, masses in compounds of Tl, Pb, Bi, Po or At can be far off, and in our tests on two lead chalcogenides were about four times the measured ones or more."}, "notes": ["A carrier's mass is the harmonic mean over directions.", "The distance to the next band is the least at one k-point, among the states within 0.1 eV of the edge.", "Spin–orbit coupling on its heavy atoms can change the masses markedly.", "Coordinates of k are in the reciprocal axes of the conventional cell.", "The remaining notes are on the crystal's structure and ground state.", "The gap of a halide in r²SCAN+rVV10 is typically 25 to 35% too narrow, by our tests.", "With spin–orbit coupling a gap in r²SCAN+rVV10 is usually too narrow, so it needn't be nearer the real one than the gap without."], "structure": {"cell": {"a": 6.733, "b": 9.066, "c": 7.085, "beta": 90.71}, "sites": [["Tl", "1a", 0, 0, 0], ["Pb", "2l", 0.5, 0.2499, 0.5], ["Y", "1b", 0, 0.5, 0], ["Br", "2m", 0.2558, 0, 0.6234], ["Br", "2n", 0.2267, 0.5, 0.6672], ["Br", "4o", 0.2516, 0.2819, 0.1434]], "relaxed_in": "r²SCAN+rVV10", "starting_structure": "a calculated one from the Alexandria database"}, "values": {"electron_mass_mₑ": 0.85, "electron_masses_by_direction_mₑ": {"along b": 0.38, "at 3° from the normal to the ab plane": 1.4, "at 3° from a": 5.6}, "electron_density_of_states_mass_mₑ": 1.8, "effective_density_of_conduction_states_at_300_K_per_cm3": 6.2e+19, "conduction_bottom_at": "zone-boundary point k = (0.5, 0, 0)", "distance_to_the_next_conduction_band_eV": 0.17, "hole_mass_mₑ": 1.0, "hole_masses_by_direction_mₑ": {"along b": 0.49, "along c": 1.6, "along a": 3.6}, "hole_density_of_states_mass_mₑ": 2.0, "effective_density_of_valence_states_at_300_K_per_cm3": 7.1e+19, "valence_top_at": "near k = (0.13, 0.5, −0.13)", "distance_to_the_next_valence_band_eV": 0.39}, "ground_state": {"method": "r²SCAN+rVV10", "program": "dft", "energy_above_hull_meV_per_atom": 63, "magnetic_order": "none"}, "run_times": {"this_property": ["r²SCAN+rVV10 single point with band energies, 6 runs (12 atoms, 24 k-points): from 10 s (bands at 40 k-points) to 24 s (bands at 320 k-points) on 16 vCPUs (Intel Xeon), summing to 1.8 min.", "r²SCAN+rVV10 single point with band energies (12 atoms, 24 k-points, bands at 1 k-point): 10 s on 4 vCPUs (Intel Xeon).", "BoltzTraP2, band interpolation and Boltzmann transport (12 atoms, 4 bands, 787 irreducible k-points): 26 s on 4 vCPUs (Intel Xeon).", "Together these used 32 vCPU-minutes."]}}